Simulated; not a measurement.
{"formula": "Y3ReO7", "space_group": "C222_1", "property": "band gap and magnetic moments under pressure", "method": {"name": "r²SCAN, from cells of slightly less and more volume with the shape and atoms relaxed, at 0 K", "program": "dft", "known_error": "In our tests of r²SCAN on nine mostly stiff crystals without moments, the gap's dE/d ln V was on average 1.0 eV from the measured one and its dE/dP 7 meV per GPa, though a soft crystal's error per GPa can be many times that, and those tests say nothing of a magnet's slopes."}, "notes": ["The slopes leave out spin–orbit coupling, which can change them.", "The remaining notes are on the crystal's structure and ground state.", "The magnetic orders were compared without spin–orbit coupling, which is strong on Re, and can change which is lowest.", "r²SCAN can choose the wrong magnetic order, or give one to a crystal that really has none."], "caution": "Some of these results are doubtful; see the notes after them.", "values": {"gap_slope_with_pressure_meV_per_GPa": null, "gap_slope_with_log_volume_eV": null, "least_direct_gap_slope_with_log_volume_eV": null, "log_moment_slope_with_log_volume": 0.12, "hydrostatic_bulk_modulus_GPa": 148}, "structure": {"cell": {"a": 7.478, "b": 10.467, "c": 7.395}, "sites": [["Y", "4a", 0.0379, 0, 0], ["Y", "8c", 0.2321, 0.2676, 0.7569], ["Re", "4a", 0.502, 0, 0], ["O", "4b", 0, 0.13, 0.25], ["O", "4b", 0, 0.5727, 0.25], ["O", "4b", 0, 0.8631, 0.25], ["O", "8c", 0.1748, 0.3705, 0.038], ["O", "8c", 0.2029, 0.378, 0.4762]], "relaxed_in": "r²SCAN", "starting_structure": "a calculated one from the Materials Cloud three-dimensional crystals database, as copied in the data set Massive Atomic Diversity"}, "ground_state": {"method": "r²SCAN", "program": "dft", "energy_above_hull_meV_per_atom": 24, "band_gap_eV": 0.58, "band_gap_with_spin_orbit_eV": 0.51, "magnetic_order": "antiferromagnetic"}, "notes_on_the_results": {"notes": ["With 2% less and more volume (steps of 0.02 in ln V), and the shape and atoms relaxed, in the same magnetic order, the pressure changes by +3.05 and −2.89 GPa, which is a bulk modulus of 148 GPa. Each 1% of volume changes a by 0.55%, b by 0.26% and c by 0.19%.", "The r²SCAN gap changes by −69 meV when squeezed and by +57 meV when stretched. Those make no single slope. The squeezed side alone gives a dE/d ln V of 3.45 eV and the stretched side 2.83, and neither counts as a result.", "The least direct gap changes by −73 meV when squeezed and by +60 meV when stretched. Those make no single slope. The squeezed side alone gives a dE/d ln V of 3.63 eV and the stretched side 2.99, and neither counts as a result.", "The integral of the spin density's size, which is 0.17 μB per atom, changes by −0.26% when squeezed and by +0.21% when stretched, so d ln m/d ln V is 0.12.", "The remaining notes are on the crystal's structure and ground state.", "Without a U, the gap in r²SCAN of a compound with moments on an open d shell can be several times too narrow."]}, "run_times": {"this_property": ["r²SCAN relaxation in a fixed cell, 8 runs (22 atoms, 128 k-points, spin-polarised): from 27 s (1 step) to 95 s (5 steps) on 16 vCPUs (AMD EPYC), summing to 8.8 min.", "r²SCAN single point with band energies, 3 runs (22 atoms, 128 k-points, bands at 42 k-points, spin-polarised): 30 to 34 s each on 16 vCPUs (AMD EPYC), summing to 96 s.", "Together these used 2.8 vCPU-hours."]}}